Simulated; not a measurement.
{"material": "amorphous C₅₇Si₂₄B₁₃H₆ at 2.002 g/cm³", "nominal_atomic_percent": {"B": 13.0, "C": 57.0, "H": 6.0, "Si": 24.0}, "how_its_cells_were_made": "Learned potentials (NEPs) cooled 6 melts of about 105 atoms (starting temperature 3500 to 4000 K) at 7.7 to 35 K/ps, at the stated density. Of several coolings of each, the amorphous one of lowest energy was annealed by the learned potential PET-MAD. The amorphous ones were 4 from NEP89 and 1 from the NEP fitted to PBEsol. VASP, in r²SCAN+rVV10 without spin, then relaxed each glass's atoms at 0 K. Springs hindered gas molecules from forming while it was hot. The density is an input. So fast a quench leaves far more dangling bonds than a real film has, and the composition may really crystallise or unmix.", "remarks": ["Some of these results are doubtful; see the notes after them."], "cell": "Number 1 of 5. One cell's values scatter about the glass's.", "atoms_in_the_cell": {"B": 14, "C": 60, "H": 6, "Si": 25}, "structure": {"method": "A learned potential's quench, last relaxed in r²SCAN+rVV10 by our DFT code.", "cubic_cell_side_angstrom": 10.944, "positions_angstrom": {"B": [[7.86, 3.9, 9.29], [4.62, 4.28, 1.53], [0.37, 7.02, 10.42], [6.19, 10.2, 10.15], [1.08, 5.16, 4.35], [4.73, 10.0, 3.85], [5.77, 8.3, 2.49], [1.15, 4.24, 8.35], [2.46, 0.37, 4.2], [3.2, 9.16, 5.53], [2.35, 0.31, 1.62], [3.17, 0.6, 6.66], [2.17, 9.66, 10.23], [1.94, 7.27, 4.81]], "C": [[1.19, 6.11, 5.6], [5.15, 7.03, 2.0], [1.0, 2.8, 7.7], [6.66, 2.88, 6.35], [10.75, 7.92, 1.84], [5.92, 7.46, 10.61], [5.44, 6.58, 0.71], [10.69, 5.68, 10.74], [3.06, 9.87, 4.12], [1.48, 9.14, 0.6], [6.23, 5.47, 9.23], [1.67, 7.85, 3.41], [4.26, 1.68, 7.04], [1.72, 3.71, 4.36], [10.27, 5.07, 9.51], [0.12, 5.53, 8.34], [9.17, 4.06, 0.3], [9.32, 8.1, 3.76], [7.97, 3.58, 0.88], [2.26, 1.04, 0.22], [7.56, 3.68, 5.47], [5.65, 7.75, 8.06], [5.43, 0.19, 2.87], [6.02, 10.67, 1.57], [2.22, 9.12, 3.06], [5.43, 5.65, 5.6], [4.11, 4.9, 6.06], [8.46, 8.5, 4.75], [6.95, 3.46, 10.6], [5.97, 0.16, 4.42], [10.13, 4.98, 0.89], [6.1, 0.38, 0.33], [3.24, 7.62, 5.57], [5.58, 8.6, 4.0], [4.4, 2.76, 1.12], [3.41, 9.99, 6.82], [6.2, 3.37, 7.59], [5.36, 5.19, 0.55], [6.15, 9.22, 1.37], [2.04, 9.75, 1.78], [6.16, 8.84, 0.02], [10.48, 4.97, 2.28], [6.11, 4.72, 10.43], [9.64, 8.48, 2.39], [5.98, 10.45, 8.61], [0.42, 5.76, 3.01], [6.92, 4.6, 8.15], [9.25, 4.14, 9.8], [4.47, 6.27, 2.97], [4.96, 2.75, 4.1], [1.97, 0.88, 5.55], [3.16, 8.62, 9.55], [0.74, 6.89, 8.88], [2.48, 1.2, 2.89], [0.7, 7.13, 2.69], [7.95, 3.36, 2.31], [2.06, 0.32, 10.01], [0.53, 8.12, 0.56], [5.96, 6.9, 9.28], [4.06, 4.96, 2.8]], "H": [[5.78, 5.14, 4.68], [0.5, 7.76, 8.26], [9.96, 7.28, 4.07], [3.75, 8.31, 10.43], [9.02, 9.18, 1.83], [5.4, 7.09, 7.23]], "Si": [[4.72, 7.13, 4.6], [4.33, 1.71, 2.67], [6.75, 3.38, 3.7], [4.27, 3.55, 7.45], [1.41, 10.44, 6.78], [8.57, 7.47, 6.37], [5.46, 1.36, 8.47], [2.61, 6.8, 8.94], [6.84, 9.09, 7.4], [9.79, 3.41, 3.04], [2.62, 2.9, 0.47], [5.64, 2.07, 10.8], [1.23, 2.55, 5.78], [3.64, 4.07, 4.37], [1.7, 1.11, 8.37], [10.49, 5.88, 6.52], [10.06, 2.4, 7.33], [2.84, 6.21, 6.65], [9.49, 3.72, 5.42], [1.38, 2.73, 2.7], [5.48, 1.63, 5.49], [4.38, 9.23, 8.26], [7.15, 5.45, 6.43], [6.84, 9.5, 4.96], [2.9, 4.4, 9.41]]}}, "density": {"method": "It's an input.", "g_per_cm3": 2.0}, "pressure": {"method": "The static pressure at that density, in r²SCAN+rVV10 by our DFT code.", "known_error": "It was within 1.5 GPa of VASP's in 19 films. It depends on the quench, and isn't a prediction of a deposited film's stress.", "gpa": -3.9}, "thermal_conductivity": {"method": "Calculated by the harmonic theory of Allen and Feldman, in r²SCAN+rVV10 without spin, by our plane-wave PAW DFT code. That relaxed the cell's atoms again at its volume, to 0.003 eV/Å, and found its force constants by perturbation theory, at 500 eV and the k-point (¼, ¼, ¼). They were interpolated to 4×4×4 wavevectors. The long-ranged forces of the Born charges are left out in this cell, where the filled and empty levels at that k-point, which may be a defect's, lie within 0.5 eV, and the levels there are smeared by 0.05 eV. A mode's diffusivity sums its couplings to the others by the heat flux, and we gave that sum's delta function a Gaussian's standard deviation of 2 meV, which is four spacings of the lower half of the modes. The modes have Bose–Einstein statistics, and the structure is frozen at every temperature. Anharmonicity, the long free paths of sound waves, any electrons' heat and a film's interfaces are left out.", "known_error": "It failed its check, and can read far too low. For 17 films of silicon nitride, silicon and carbon at room temperature, it gave a median 0.7 of the measured value, and 0.4 to 1.0 for eight in ten. It told them apart no better than one constant does. Hydrogenated silicon came out at a third of the measured value, and a bulk diamond-like carbon at under a tenth. Three carbon films read 0.8 to 1.5 at room temperature, and 0.4 to 0.9 at 100 K.", "cautions": ["Some of these results are doubtful; see the notes after them."], "at_300_k_w_per_m_k": 0.923, "along_x_y_and_z_at_300_k_w_per_m_k": [0.569, 1.04, 1.16], "by_temperature_w_per_m_k": {"100 K": 0.377, "150 K": 0.585, "200 K": 0.737, "250 K": 0.845, "300 K": 0.923, "400 K": 1.02, "500 K": 1.08, "600 K": 1.11}, "notes_on_the_results": {"cautions": ["In this cell, halving or doubling the Gaussian changes the value at 100 K by 15%."]}}, "notes_on_the_results": {"remarks": ["1 of the 6 melts ended with crystallites or stacked layers, and is left out.", "The cells that count have small voids, as 2% of their volume lies over 2.5 Å from any atom."]}, "run_times": ["r²SCAN+rVV10 relaxation, perturbation theory and Allen–Feldman sums in our DFT code (105 atoms): 516 s on 16 vCPUs (AMD EPYC)."]}